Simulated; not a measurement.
{"formula": "C8H8OS2", "space_group": "P2_1", "property": "band gap under pressure", "method": {"name": "r²SCAN+rVV10, from cells of slightly less and more volume with the shape and atoms relaxed, at 0 K", "program": "dft", "known_error": "In our tests of r²SCAN on nine mostly stiff crystals without moments, the gap's dE/d ln V was on average 1.0 eV from the measured one and its dE/dP 7 meV per GPa, though a soft crystal's error per GPa can be many times that."}, "notes": ["Its molecules, chains or layers are only weakly bound to one another, so the modulus, and any slope per GPa, is rough.", "The remaining notes are on the crystal's structure and ground state.", "In a crystal of molecules, the gap in r²SCAN+rVV10 was typically 35 to 45% narrower than by G₀W₀ in our tests."], "caution": "Some of these results are doubtful; see the notes after them.", "structure": {"cell": {"a": 7.531, "b": 4.576, "c": 11.511, "beta": 103.52}, "sites": [["C", "2a", -0.0024, 0, 0.218], ["C", "2a", 0.0454, 0.0874, 0.337], ["C", "2a", 0.0866, 0.1202, 0.1361], ["C", "2a", 0.1799, 0.2975, 0.3738], ["C", "2a", 0.2224, 0.33, 0.1726], ["C", "2a", 0.2677, 0.4221, 0.2919], ["C", "2a", 0.326, 0.4568, 0.0895], ["C", "2a", 0.4165, 0.6388, 0.3294], ["H", "2a", 0.023, 0.4916, 0.5992], ["H", "2a", 0.0522, 0.0503, 0.0433], ["H", "2a", 0.1071, 0.3349, 0.81], ["H", "2a", 0.2168, 0.3706, 0.4659], ["H", "2a", 0.2876, 0.3608, 0.0004], ["H", "2a", 0.3098, 0.6938, 0.0815], ["H", "2a", 0.4049, 0.8333, 0.2731], ["H", "2a", 0.4341, 0.7061, 0.4224], ["O", "2a", 0.3538, 0.6957, 0.6069], ["S", "2a", 0.3613, 0.9737, 0.6744], ["S", "2a", 0.4267, 0.884, 0.8625]], "relaxed_in": "r²SCAN+rVV10", "starting_structure": "a measured one from the Crystallography Open Database"}, "values": {"gap_slope_with_pressure_meV_per_GPa": -121, "gap_slope_with_log_volume_eV": 1.54, "least_direct_gap_slope_with_log_volume_eV": 0.7, "hydrostatic_bulk_modulus_GPa": 12.7}, "ground_state": {"method": "r²SCAN+rVV10", "program": "dft", "energy_above_hull_meV_per_atom": 175, "band_gap_eV": 3.68, "magnetic_order": "none"}, "notes_on_the_results": {"notes": ["With 2% less and more volume (steps of 0.02 in ln V), and the shape and atoms relaxed, the pressure changes by +0.27 and −0.23 GPa, which is a bulk modulus of 12.7 GPa. Each 1% of volume changes a by 0.39%, b by 0.37% and c by 0.23%, and the angles too.", "The r²SCAN+rVV10 gap changes by −32 meV when squeezed and by +29 meV when stretched, so dE/d ln V is 1.54 eV and dE/dP is −121.2 meV per GPa.", "The least direct gap changes by −14 meV when squeezed and by +14 meV when stretched, so its dE/d ln V is 0.70 eV and its dE/dP is −54.9 meV per GPa.", "A slope of under 1 eV in the volume is within the method's error, so even its sign is unsure.", "The remaining notes are on the crystal's structure and ground state.", "Its volume ends 6% smaller than in the measured structure from which it began. The calculation leaves out thermal and zero-point expansion."]}, "run_times": {"this_property": ["r²SCAN+rVV10 relaxation in a fixed cell, 7 runs (38 atoms, 100 k-points): from 12 s (2 steps) to 2.1 min (10 steps) on 16 vCPUs, summing to 6.7 min.", "r²SCAN+rVV10 single point with band energies, 3 runs (38 atoms, 24 k-points, bands at 34 k-points): 12 to 18 s each on 16 vCPUs (Intel Xeon), summing to 43 s.", "Together these used 2.0 vCPU-hours."]}}